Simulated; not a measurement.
{"formula": "LaMoO4F", "space_group": "C2/m", "property": "surface energy and band edges", "of": {"face": "(1 1 -1)", "termination": "O, with MoO at 1.78 Å and O at 2.42 Å beneath it as cut"}, "method": {"name": "r²SCAN on a slab, with HSE06 for the band edges that are marked so", "program": "dft", "known_error": "In our tests on ten faces, ionisation energies were on average 0.4 eV off in HSE06 and 0.8 in r²SCAN, and up to 1.1 and 1.7 too low (MgO), and seven faces' affinities 0.3 and 0.4 eV off on average, and up to 0.9 and 1.2; the surface energy is untested."}, "notes": ["The band edges are the crystal's own, and leave out the face's states in the gap.", "The cut isn't flat, but goes round some atoms.", "The cut breaks 11.5 La–O (2.47 to 2.73 Å) bonds per nm², for the two new faces together.", "The slab is bare and stoichiometric. A learned potential (PET-OMat) chose its cut and starting positions, from which r²SCAN relaxed it, with its middle held. A reconstruction may have been missed.", "The remaining notes are on the crystal's structure and ground state.", "In a wide-gap oxide of Ti, V, Nb, Ta, Mo or W, the gap in r²SCAN is typically 0 to 15% below the measured edge of absorption, by our tests."], "values": {"surface_energy_J_per_m2": 0.55, "ionisation_energy_eV": 9.26, "electron_affinity_eV": 5.02, "ionisation_energy_hse06_eV": 10.09, "electron_affinity_hse06_eV": 4.76, "gap_at_face_eV": 3.44, "filled_surface_states_above_valence_top_eV": 0.8, "tensile_surface_stress_averaged_over_directions_N_per_m": 0.4, "outer_atoms_move_out_from_slab_middle_A": {"O": -0.09}}, "structure": {"cell": {"a": 9.975, "b": 7.667, "c": 7.151, "beta": 107.74}, "sites": [["La", "4i", 0.2054, 0, 0.1101], ["Mo", "4i", 0.3501, 0, 0.7249], ["O", "4i", 0.2674, 0, 0.4719], ["O", "4i", 0.4671, 0, 0.2251], ["O", "8j", 0.2033, 0.3195, 0.157], ["F", "4i", 0.013, 0, 0.8248]], "relaxed_in": "r²SCAN", "starting_structure": "a calculated one from the Alexandria database", "slab": {"atoms": 70, "thickness_A": 24.9, "surface_cell": {"a": 6.29, "b": 8.31, "gamma": 90.8}}}, "ground_state": {"method": "r²SCAN", "program": "dft", "energy_above_hull_meV_per_atom": 29, "magnetic_order": "none"}, "notes_on_the_results": {"notes": ["The remaining notes are on the crystal's structure and ground state.", "Another structure of this formula, one built by analogy with a form of SmMoO₄F, in space group P2_1/c, lies 19 meV per atom below the crystal."]}, "run_times": {"this_property": ["The learned potential PET-OMat, first guess at the structure, which DFT may not use (14 atoms): 12 s on 4 vCPUs (AMD EPYC).", "The learned potential PET-OMat, screening and relaxations of candidate slabs, 3 runs (at most 128 atoms): from 2.1 min (1 face) to 6.8 min (13 faces) on 16 vCPUs, summing to 12 min.", "r²SCAN relaxation in a fixed cell, 8 runs (cell with vacuum): from 10 s (28 atoms, 9 k-points, 6 steps) to 73 s (70 atoms, 6 k-points, 10 steps) on 16 vCPUs, summing to 4.6 min.", "r²SCAN single point, 9 runs (cell with vacuum): from 8 s (28 atoms, 12 k-points) to 33 s (42 atoms, 16 k-points) on 16 vCPUs, summing to 2.5 min.", "r²SCAN single point, 6 runs: from 19 s (28 atoms, 4 k-points, cell with vacuum) to 23 s (14 atoms, 60 k-points) on 4 vCPUs (Intel Xeon), summing to 2.1 min.", "r²SCAN single point with band energies, 4 runs (cell with vacuum): from 20 s (42 atoms, 16 k-points, bands at 13 k-points) to 68 s (70 atoms, 12 k-points, bands at 20 k-points) on 16 vCPUs, summing to 2.8 min.", "r²SCAN single point with band energies, 2 runs (14 atoms, bands at 1 k-point): 14 s (3×3×3 k-mesh) and 15 s (30 k-points) on 4 vCPUs (Intel Xeon).", "HSE06 single point with band energies (14 atoms, 3×3×3 k-mesh, bands at 3 k-points): 13 s on 16 vCPUs (AMD EPYC).", "HSE06 single point, 4 runs (4 k-points, cell with vacuum): from 18 s (28 atoms) to 72 s (42 atoms) on 16 vCPUs, summing to 3.3 min.", "Together these used 7.0 vCPU-hours.", "These runs were for 4 cuts of its faces together."]}}